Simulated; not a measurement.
{"material": "perovskite SrTiO₃, as a (110) film at −3% biaxial strain", "wanted": "its permittivity, soft modes and gap, as a capacitor's dielectric", "series": ["perovskite SrTiO₃, as a (hkl) film at −3% biaxial strain: the film's plane changes", "perovskite SrTiO₃, as a (110) film under biaxial strain: the strain changes"], "method": "Plane-wave PAW DFT in VASP 6.6.1 (a patched build, r10), at 0 K and without spin, in a neutral periodic cell, Sr₄Ti₄O₁₂. It has a cutoff of 600 eV, mostly the GW potentials, a correction for Pulay stress, and 16 k-points, moved a quarter of a step off Γ. The learned potential PET-MAD searched for distortions from 34 shaken starts, in 2 orientations, and PBEsol relaxed its lowest minimum. Each functional relaxed the atoms and the lattice itself, and went on downhill wherever a vibration at Γ was unstable, alone or with a strain, whose stiffness was taken from the learned potential. So only distortions with this cell's period were tried. The film is a bulk cell with no surfaces, which can stretch and shear out of its plane. Its strain is counted from the stress-free cell's lattice in the same functional, made cubic at its own volume, and is positive in tension. Force constants are by central differences: along all 57 directions in PBEsol, and along the soft and polar ones (11 in r²SCAN+rVV10 and 12 in the LDA) in the others, with PBEsol's between the rest. Optical permittivities and Born charges are by perturbation theory, which VASP doesn't have for meta-GGAs. So each permittivity that is labelled r²SCAN+rVV10 has that functional's structure and forces, but PBEsol's optical part and Born charges on that structure. For fields of 1 MV/cm, the atoms are relaxed at fixed strain under the field's forces on their zero-field Born charges, with the symmetry that the field leaves. Gaps are on a finer mesh through Γ. A hybrid's is for the r²SCAN+rVV10 structure, as PBEsol's gap there plus the hybrid's change from it on a coarse mesh. The dielectric-dependent hybrid is PBE0 with its share of exact exchange set to 1 over PBEsol's mean optical permittivity there.", "definitions": "Permittivities are relative and at fixed strain, for one domain with classical ions at 0 K, and have no part from moving walls, hopping defects or carriers. a, b and c are the conventional axes of the ideal perovskite structure, as this cell deforms them. Where it shears them, values along a, b and c are along the three perpendicular directions that lie nearest to them. A mean is a third of the trace. A numerical range is for every force constant being 0.1 eV/Å² stiffer or softer, and a permittivity is given as over a value where a direction that carries a dipole is too flat to resolve. The permittivity between two fields is the change in electric displacement over the change in field, each applied to the relaxed cell. An axis's soft mode is the lowest transverse vibration that gives at least a tenth of the ions' permittivity along it, or else the one that gives most. Where several give about a tenth, a slight change in the forces can change which that is. Even with no strain, a film's plane can split equal vibrations, and so their share. A negative frequency is an imaginary one. A polar distortion is one that allows a polarisation which the ions on their ideal sites wouldn't, and may be only a dopant's off-centring. Shifts are from the nearest ideal sites, less the anions' mean shift. Their polarisation has no part from the electrons, and includes that of the atoms that move around a dopant or vacancy, which isn't ferroelectricity. Space groups hold within 0.012 Å, and coordinations are Hoppe's effective ones. A cell's framework is the bonds of the cations on Ti's sites, up to 1.3 times each one's mean length. The cell counts as its phase while it keeps most of the ideal framework's bonds, gains few others, and keeps roughly its shape, so it may be tilted, distorted, or rebuilt around a dopant.", "known_errors": ["Against measurements, where the first method is judged by marks that were set beforehand. In these checks alone, a cell with any polar distortion counts as having a 1/ε of 0, since none of the measured crystals is ferroelectric.", "1/ε of titanates and KTaO₃ at room temperature, in r²SCAN+rVV10, PBEsol and the LDA: 5 values are off by a mean 46%, 61% and 32%, or with signs −43%, −61% and −12% (mark 20%). That misses. Scored again afterwards, with each polar cell's own permittivity: 5 values are off by a mean 36%, 42% and 32%, or with signs −33%, −41% and −12%.", "1/ε of rutile, titanates and BaZrO₃ under 50 K, in r²SCAN+rVV10, PBEsol and the LDA: 6 values are off by a mean 32%, 49% and 31%, or with signs −27%, −49% and −2.7% (mark 20%). That misses.", "1/ε between undoped oxides or their axes, in r²SCAN+rVV10, PBEsol and the LDA: 20 changes are off by 23%, 24% and 26% of their mean size (mark 50%); the sign is right in 20, 20 and 20 of 20 (mark 80%). That passes. Scored again afterwards, with each polar cell's own permittivity: 20 changes are off by 24%, 26% and 26% of their mean size; the sign is right in 20, 19 and 20 of 20.", "Whether a crystal, alloy or strained film is ferroelectric when cold, in r²SCAN+rVV10, PBEsol and the LDA: it's right in 17, 15 and 17 of 19 (mark 80%). That passes.", "Anatase's soft mode under strain, with no measurement on strained rutile, in r²SCAN+rVV10, PBEsol and the LDA: 3 changes are off by 113%, 121% and 62% of their mean size (mark 50%); the sign is right in 3, 3 and 3 of 3 (mark 100%). That misses.", "SrTiO₃'s permittivity between ±1 MV/cm at room temperature, from a fit that is probably extrapolated, and which of two directions in rutile a field lowers more, in r²SCAN+rVV10, PBEsol and the LDA: 1 value is off by 39%, 54% and 17%, or with signs 39%, 54% and 17% (mark 30%); the sign is right in 1, 1 and 1 of 1 (mark 100%). That misses.", "Undoped oxides' soft modes at room temperature, in r²SCAN+rVV10, PBEsol and the LDA: 11 values are off by a mean 17%, 27% and 15%, or with signs −14%, −27% and −9% (mark 15%). That misses.", "Lattice constants from rutile to RuO₂, IrO₂ and SnO₂, in r²SCAN+rVV10, PBEsol and the LDA: 6 changes are off by 10%, 17% and 16% of their mean size (mark 20%); the sign is right in 6, 6 and 6 of 6 (mark 100%). That passes.", "Undoped oxides' lattice constants at room temperature, in r²SCAN+rVV10, PBEsol and the LDA: 12 values are off by a mean 0.2%, 0.3% and 1.2%, or with signs −0.2%, −0.3% and −1.2% (mark 0.5%). That passes.", "Undoped oxides' optical permittivity, which for the first method is PBEsol's on its structure, in r²SCAN+rVV10, PBEsol and the LDA: 7 values are off by a mean 15%, 16% and 15%, or with signs 15%, 16% and 15% (mark 10%). That misses.", "Undoped oxides' gaps, mostly optical ones, in HSE06, the dielectric-dependent hybrid, r²SCAN+rVV10, PBEsol and the LDA: 18 values are off by a mean 8%, 6%, 29%, 42% and 40%, or with signs −2.6%, 3.0%, −29%, −42% and −40% (mark 10%); 11 changes are off by 38%, 20%, 38%, 48% and 43% of their mean size (mark 50%); the sign is right in 10, 11, 10, 9 and 10 of 11 (mark 80%). That passes.", "Undoped SrTiO₃ is slightly ferroelectric here in r²SCAN+rVV10 and PBEsol, but not in the LDA, so a change that undoes this can raise its permittivity. The real crystal isn't polar even when cold, because of its ions' quantum motion, which is left out here.", "A ferroelectric cell's permittivity is that of one frozen domain. So a dopant or strain that makes it more polar can lower it here, and yet raise it at room temperature, by bringing the Curie point nearer. No such permittivity has a check against measurements.", "A finer k-mesh moved a soft mode's force constant by up to 0.1 eV/Å² in rutile, anatase and SrTiO₃, which is about 3% of a permittivity of 100, and 30% of one of 1,000. Equivalent axes can differ by as much. Four cases were repeated whole on finer meshes, which moved their gaps by under 1%.", "In the first 63 repeats in Quantum ESPRESSO, with other potentials, PBEsol's 1/ε differed by a median 3%. Soft crystals differed more: KTaO₃'s permittivity was about 330 here and 2,500 there, and BaO's 109 and 75.", "The learned potential slightly favours polar forms. Of the first 135 cells that were searched again from another seed, two ended lower, by 1 and 4 meV per formula unit. "], "doubts": ["Some of these results are doubtful; see the notes after them."], "static_permittivity_normal_to_the_film": {"r²SCAN+rVV10": 580, "PBEsol": 248, "LDA": 570}, "static_permittivity_along_a_b_c": {"r²SCAN+rVV10": [434, 434, 74.2], "PBEsol": [270, 270, 82.5], "LDA": [510, 510, 69.5]}, "mean_static_permittivity": {"r²SCAN+rVV10": 314, "PBEsol": 208, "LDA": 363}, "principal_static_permittivities": {"r²SCAN+rVV10": [74.2, 284, 580], "PBEsol": [82.5, 248, 292], "LDA": [69.5, 450, 570]}, "optical_permittivity_along_a_b_c": {"PBEsol on the r²SCAN+rVV10 structure": [6.32, 6.32, 6.32], "PBEsol": [6.25, 6.25, 6.29], "LDA": [6.41, 6.41, 6.34]}, "normal to the film": {"static_permittivity's_numerical_range": {"r²SCAN+rVV10": [486, 730], "PBEsol": [228, 272], "LDA": [478, 710]}, "permittivity_between_fields_of_±1_MV_per_cm": {"r²SCAN+rVV10": 253, "PBEsol": 274, "LDA": 209}, "polarisation_gained_in_each_field_uC_per_cm2": {"r²SCAN+rVV10": [30.58, 14.03], "PBEsol": [37.72, 10.63], "LDA": [18.46, 18.46]}, "energy_stored_in_each_field_J_per_cm3": {"r²SCAN+rVV10": [5.49, 5.24], "PBEsol": [4.38, 4.43], "LDA": [6.32, 6.32]}}, "soft_mode_along_a_b_c_per_cm": {"r²SCAN+rVV10": [67, 67, 175], "PBEsol": [72, 72, 165], "LDA": [66, 66, 175]}, "its_share_of_the_ions'_permittivity": {"r²SCAN+rVV10": [0.67, 0.67, 0.44], "PBEsol": [0.28, 0.28, 0.46], "LDA": [0.55, 0.55, 0.43]}, "the_cell's_lowest_and_highest_optical_vibration_per_cm": {"PBEsol": [72, 856]}, "gap_eV": {"r²SCAN+rVV10": 2.41, "PBEsol": 2.06, "LDA": 2.03, "HSE06": 3.52, "dielectric-dependent hybrid": 3.43}, "dielectric-dependent_hybrid's_share_of_exact_exchange": 0.158, "space_group": {"r²SCAN+rVV10": "Imm2, with a polar distortion", "PBEsol": "Imm2, with a polar distortion", "LDA": "Imma"}, "a_b_c_A": {"r²SCAN+rVV10": [3.88, 3.88, 3.78], "PBEsol": [3.877, 3.877, 3.776], "LDA": [3.842, 3.842, 3.738]}, "angles_deg": {"r²SCAN+rVV10": [90.0, 90.0, 87.1], "PBEsol": [90.0, 90.0, 87.1], "LDA": [90.0, 90.0, 87.0]}, "volume_per_formula_unit_A3": {"r²SCAN+rVV10": 56.84, "PBEsol": 56.68, "LDA": 55.08}, "mean_polar_shift_of_Ti_along_a_b_c_A": {"r²SCAN+rVV10": [-0.025, -0.025, 0.0], "PBEsol": [-0.041, -0.041, 0.0], "LDA": [0.0, 0.0, 0.0]}, "polarisation_of_the_ions'_shifts_by_formal_charges_uC_per_cm2": {"r²SCAN+rVV10": 5.0, "PBEsol": 8.1, "LDA": 0.0}, "mean_angle_at_the_anions_that_join_octahedra_deg": {"r²SCAN+rVV10": 168.8, "PBEsol": 167.4, "LDA": 166.7}, "as_a_film": {"normal_along_a_b_c": [0.71, 0.71, 0.0], "mean_stress_in_the_plane_GPa": {"r²SCAN+rVV10": -11.9, "PBEsol": -10.8, "LDA": -11.7}, "energy_over_the_stress-free_cell_meV_per_formula_unit": {"r²SCAN+rVV10": 122.1, "PBEsol": 108.5, "LDA": 116.1}}, "what_explains_them_in_r²SCAN+rVV10": {"by_element": {"Sr": {"mean_bond_A": 2.68, "shortest_bond_A": 2.536, "coordination": 11.0, "largest_shift_A": 0.03, "mean_PBEsol_born_charge_along_a_b_c_e": [2.56, 2.56, 2.5]}, "Ti": {"mean_bond_A": 1.931, "shortest_bond_A": 1.905, "coordination": 6.0, "largest_shift_A": 0.04, "mean_PBEsol_born_charge_along_a_b_c_e": [7.14, 7.14, 7.4]}, "O": {"largest_shift_A": 0.24, "mean_PBEsol_born_charge_along_a_b_c_e": [-3.23, -3.23, -3.3]}}, "framework's_bonds": {"ideal": 24, "lost": 0, "new": 0}, "valence_edge": {"over_the_mean_potential_at_the_oxygen_cores_eV": 122.15, "elements'_shares": {"O": 0.97}}, "conduction_edge": {"over_the_mean_potential_at_the_oxygen_cores_eV": 124.57, "elements'_shares": {"Ti": 0.92}}}, "changes": {"from": "perovskite SrTiO₃, as a (110) film at 0% biaxial strain", "1000 over the static permittivity normal to the film": {"r²SCAN+rVV10": -0.4, "PBEsol": -0.4, "LDA": 0.7, "methods_agree_on_the_sign": "no", "note": "In r²SCAN+rVV10 this change is only an estimate, since a direction in the cell that it's compared with is too flat to resolve. With a force constant of 0.02 eV/Å² there, 1000 over that cell's permittivity is 2.1, but it could be from 0 to 2.9."}, "1000 over the mean static permittivity": {"r²SCAN+rVV10": 1.6, "PBEsol": 1.5, "LDA": 2.6, "methods_agree_on_the_sign": "yes", "note": "In r²SCAN+rVV10 this change is only an estimate, since a direction in the cell that it's compared with is too flat to resolve. With a force constant of 0.02 eV/Å² there, 1000 over that cell's permittivity is 1.6, but it could be from 0 to 2.5."}, "the permittivity between fields of ±1 MV/cm normal to the film": {"r²SCAN+rVV10": -27.0, "PBEsol": -36.0, "LDA": -28.0, "methods_agree_on_the_sign": "yes"}, "the gap, in eV": {"r²SCAN+rVV10": 0.02, "PBEsol": -0.05, "LDA": 0.06, "HSE06": 0.01, "dielectric-dependent hybrid": 0.0, "methods_agree_on_the_sign": "no"}}, "r²SCAN+rVV10_structure": {"cell_A": [[3.878, 0.099, -3.78], [3.878, 0.099, 3.78], [-0.196, -7.758, 0.0]], "fractional_positions": {"Sr": "0.0007 0.0007 0.4993; 0.9980 0.9980 0.0020; 0.4980 0.4980 0.5020; 0.5007 0.5007 0.9993", "Ti": "0.9983 0.4973 0.7522; 0.9973 0.4983 0.2522; 0.4973 0.9983 0.7522; 0.4983 0.9973 0.2522", "O": "0.9798 0.5220 0.4992; 0.0220 0.4798 0.9992; 0.2728 0.2728 0.7276; 0.5220 0.9798 0.4992; 0.2294 0.2294 0.2703; 0.4798 0.0220 0.9992; 0.2295 0.7722 0.7491; 0.2722 0.7295 0.2491; 0.7722 0.2295 0.7491; 0.7294 0.7294 0.7703; 0.7295 0.2722 0.2491; 0.7728 0.7728 0.2276"}}, "notes_on_the_results": {"doubts": ["In r²SCAN+rVV10 a vibration that carries a dipole is so soft that the static permittivity normal to the film is uncertain by more than 20%.", "The cell has a polar distortion in r²SCAN+rVV10 and PBEsol but not in the LDA, so their static permittivities lie on opposite sides of a polar instability.", "In r²SCAN+rVV10 and PBEsol a field of 1 MV/cm seems to switch the cell to another polarisation or form, which may even lie slightly lower, so the permittivity between the fields includes that jump, and may not be reversible.", "In r²SCAN+rVV10 and PBEsol the cell is polar, so its permittivity may be a frozen ferroelectric's, and far from that at room temperature."]}, "run_times": ["a search with the learned potential PET-MAD, 2 runs (20 atoms): 66 to 157 s each on 16 vCPUs (AMD EPYC, Intel Xeon).", "PBEsol relaxation in VASP, 4 runs (20 atoms): 125 to 428 s each on 16 vCPUs (AMD EPYC).", "PBEsol forces on displaced atoms in VASP, 5 runs (20 atoms): 606 to 1,336 s each on 16 vCPUs (AMD EPYC).", "r²SCAN+rVV10 relaxation in VASP, 3 runs (20 atoms): 293 to 1,237 s each on 16 vCPUs (AMD EPYC).", "PBEsol permittivity and Born charges by perturbation theory in VASP, 3 runs (20 atoms): 536 to 1,308 s each on 16 vCPUs (AMD EPYC).", "r²SCAN+rVV10 forces on displaced atoms in VASP, 6 runs (20 atoms): 593 to 1,080 s each on 16 vCPUs (AMD EPYC).", "r²SCAN+rVV10 relaxation under constant forces in VASP, 3 runs (20 atoms): 695 to 1,207 s each on 16 vCPUs (AMD EPYC, Intel Xeon).", "r²SCAN+rVV10 levels on a fine mesh in VASP (20 atoms): 319 s on 16 vCPUs (AMD EPYC).", "PBEsol relaxation under constant forces in VASP, 2 runs (20 atoms): 267 to 462 s each on 16 vCPUs (AMD EPYC).", "PBEsol levels on a fine mesh in VASP, 3 runs (20 atoms): 176 to 247 s each on 16 vCPUs (AMD EPYC).", "LDA relaxation in VASP, 2 runs (20 atoms): 192 to 856 s each on 16 vCPUs (AMD EPYC, Intel Xeon).", "LDA forces on displaced atoms in VASP, 3 runs (20 atoms): 135 to 814 s each on 16 vCPUs (AMD EPYC).", "LDA permittivity and Born charges by perturbation theory in VASP (20 atoms): 543 s on 16 vCPUs (AMD EPYC).", "LDA relaxation under constant forces in VASP (20 atoms): 396 s on 16 vCPUs (AMD EPYC).", "LDA levels on a fine mesh in VASP (20 atoms): 192 s on 16 vCPUs (AMD EPYC).", "HSE06 single point in VASP, 2 runs (20 atoms): 371 to 462 s each on 32 vCPUs (AMD EPYC).", "dielectric-dependent hybrid single point in VASP (20 atoms): 290 s on 32 vCPUs (Intel Xeon)."]}